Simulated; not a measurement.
{"formula": "RbCuScS3", "space_group": "Cmcm", "property": "Bader charges", "method": {"name": "r²SCAN, with Bader's analysis of the density", "program": "our DFT code", "known_error": "In our tests on over 100 crystals, our DFT code's and VASP's mean charges of an element differed by 0.01 e in the median, and by about 0.3 e at most, in perchlorates, where our DFT code's match a calculation with all the electrons."}, "notes": ["Sites are numbered by element in the order of the structure's list, and are given only where an element's atoms differ by 0.05 e or more.", "A Bader charge is not an oxidation state: in a salt it's usually smaller, and in an alloy it also counts how the atoms share the space.", "Our own script averages the atoms' charges, and gives any maximum of the density on a bond between two like atoms of a non-metal or metalloid to those atoms.", "Electrons between the atoms, as in an electride, count as an atom's unless the density has a maximum there.", "The remaining notes are on the crystal's structure and ground state.", "r²SCAN can give a metal moments that are too large, or that the real one lacks, and can choose the wrong order."], "structure": {"cell": {"a": 3.78, "b": 14.508, "c": 10.047}, "sites": [["Rb", "4c", 0, 0.2595, 0.25], ["Cu", "4c", 0, 0.5411, 0.25], ["Sc", "4a", 0, 0, 0], ["S", "4c", 0, 0.9524, 0.25], ["S", "8f", 0, 0.3835, 0.5528]], "relaxed_in": "r²SCAN", "starting_structure": "a calculated one from the Alexandria database"}, "values": {"mean_charges_e": {"Rb": 0.83, "Cu": 0.58, "Sc": 1.86, "S": -1.09}, "charges_of_unlike_sites_e": {"S1": -1.03, "S2": -1.13}, "mean_basin_volumes_Å3": {"Rb": 26.9, "Cu": 12.5, "Sc": 10.1, "S": 29.4}}, "ground_state": {"method": "r²SCAN", "program": "our DFT code", "energy_above_hull_meV_per_atom": 29, "magnetic_order": "antiferromagnetic"}, "run_times": {"this_property": ["Our DFT code, r²SCAN single point with Bader charges (24 atoms, 216 k-points, spin-polarised): 63 s on 16 vCPUs (Intel Xeon)."]}}